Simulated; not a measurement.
{"formula": "BaY2F8", "space_group": "I-42m", "property": "band gap", "method": {"name": "HSE06, without phonons or spin–orbit coupling, but for the values that name the coupling", "program": "dft"}, "notes": ["HSE06's band edges were sought on its k-mesh, at points where the ground state's bands lie at or near their edges, and where its own levels pointed to a narrower gap. So a place that symmetry doesn't fix is usually taken from those bands, and is only rough.", "Coordinates of k are in the reciprocal axes of the conventional cell."], "values": {"band_gap_eV": 9.16, "gap_type": "indirect", "valence_top_at": "near k = (0.5, 0, 0)", "conduction_bottom_at": "Γ", "least_direct_gap_eV": 9.24, "least_direct_gap_at": "Γ", "band_gap_with_spin_orbit_eV": 9.16}, "structure": {"cell": {"a": 5.368, "c": 13.447}, "sites": [["Ba", "2a", 0, 0, 0], ["Y", "4e", 0, 0, 0.311], ["F", "8i", 0.2062, 0.2062, 0.4144], ["F", "8i", 0.2059, 0.2059, 0.1911]], "relaxed_in": "r²SCAN", "starting_structure": "a calculated one from the Alexandria database"}, "ground_state": {"method": "r²SCAN", "program": "dft", "energy_above_hull_meV_per_atom": 138, "band_gap_eV": 7.82, "magnetic_order": "none"}, "notes_on_the_results": {"notes": ["Spin–orbit coupling doesn't change the gap in r²SCAN on this structure, and so is taken not to change HSE06's.", "The remaining notes are on the crystal's structure and ground state.", "The crystal lies 138 meV per atom above another structure of this formula, one from the Materials Project in space group C2/m."], "on_the_method": {"known_error": "In our tests on 19 halides to which it gave over 6 eV, HSE06 was 2 eV narrower than the measured gap on average."}}, "run_times": {"this_property": ["HSE06 single point with band energies (11 atoms, 32 k-points, bands at 2 k-points): 17 s on 16 vCPUs (Intel Xeon).", "r²SCAN+SOC single point with band energies (11 atoms, 75 k-points, with a search for the band edges over many further k-points): 39 s on 16 vCPUs (Intel Xeon).", "Together these used 15 vCPU-minutes.", "Of these, the runs added for a study of the band edges with spin–orbit coupling (methods run: r²SCAN+SOC) used 10 vCPU-minutes.", "A calculation may also rest on runs that weren't added for it."]}}